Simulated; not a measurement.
{"formula": "SrLaZn2Si2", "space_group": "P-3m1", "property": "surface energy and work function", "of": {"face": "(0 0 0 1)", "termination": "half a plane of Sr, with ZnSi at 2.35 Å beneath it as cut"}, "method": {"name": "r²SCAN on a slab", "program": "dft", "known_error": "In our r²SCAN tests, work functions were 0.2 eV too low on average and up to 0.7 (37 faces of 16 crystals), and five elements' mean surface energies within 21% of measurement; compounds' are untested."}, "notes": ["The surface stress is rough: in our test on one face of a metal, it went from 0.8 to 1.9 N/m with the mesh and the thickness.", "The cut leaves half of one plane on each side, and a face that ends in a whole plane can have very different values.", "The cut breaks 19.3 Sr–Si (3.37 Å) and 19.3 Sr–Zn (3.40 Å) bonds per nm², for the two new faces together.", "The slab is bare and stoichiometric. A learned potential (PET-OMat) chose its cut and starting positions, from which r²SCAN relaxed it. A reconstruction may have been missed, and no other thickness was tried."], "structure": {"cell": {"a": 4.232, "c": 8.968}, "sites": [["Sr", "1a", 0, 0, 0], ["La", "1b", 0, 0, 0.5], ["Zn", "2d", "1/3", "2/3", 0.2642], ["Si", "2d", "1/3", "2/3", 0.7405]], "relaxed_in": "r²SCAN", "starting_structure": "a calculated one from the Open Quantum Materials Database", "slab": {"atoms": 24, "thickness_A": 17.9, "surface_cell": {"a": 4.23, "b": 7.33, "gamma": 90.0}}}, "values": {"surface_energy_J_per_m2": 1.1, "work_function_eV": 2.33, "tensile_surface_stress_averaged_over_directions_N_per_m": 0.0, "outer_atoms_move_out_from_slab_middle_A": {"Sr": -0.29}}, "ground_state": {"method": "r²SCAN", "program": "dft", "energy_above_hull_meV_per_atom": 0, "magnetic_order": "none"}, "notes_on_the_results": {"notes": ["Another cut of this face gives 1.01 J/m², as the mean of its two sides."]}, "run_times": {"this_property": ["The learned potential PET-OMat, first guess at the structure, which DFT may not use (6 atoms): 6 s on 4 vCPUs (AMD EPYC).", "The learned potential PET-OMat, screening and relaxations of candidate slabs, 3 runs (at most 112 atoms): from 39 s (1 face) to 2.2 min (13 faces) on 16 vCPUs (Intel Xeon), summing to 3.6 min.", "r²SCAN relaxation in a fixed cell, 6 runs (cell with vacuum): from 20 s (12 atoms, 81 k-points, 7 steps) to 2.4 min (30 atoms, 36 k-points, 6 steps) on 16 vCPUs (Intel Xeon), summing to 8.2 min.", "r²SCAN single point, 4 runs: from 24 s (6 atoms, 1,352 k-points) to 1.8 min (6 atoms, 1,560 k-points) on 4 vCPUs (Intel Xeon), summing to 4.5 min.", "r²SCAN single point, 8 runs: from 28 s (12 atoms, 832 k-points) to 2.7 min (60 atoms, 39 k-points, cell with vacuum) on 16 vCPUs (Intel Xeon), summing to 10 min.", "Together these used 6.2 vCPU-hours.", "These runs were for 6 cuts of its faces together."]}}